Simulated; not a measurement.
{"step": "CH3NH2* → CH2NH2* + H*", "face": "Co(0001)", "about": "Part of a network of reactions for the thermal atomic layer deposition of Co on itself. The slab was cut from the crystal at rev-vdW-DF2's lattice (a = 2.478, c = 4.003 Å), and is 6.0 Å thick, with its lowest 50% of atoms held. It's a magnet in rev-vdW-DF2, with up to 1.7 μB on an atom, and the learned potentials that proposed its structures take no spin. In rev-vdW-DF2's tests of this slab with Cl, CO and an adatom, a finer k-mesh than the energies' moved an energy of adsorption by up to 0.02 eV (1.2%), a wider cell (where the site was the same) by 0.01 eV (0.7%), and more held layers by 0.02 eV (0.9%), where the percentages are of those energies' mean size. r²SCAN+rVV10 makes the clean slab a stronger magnet than rev-vdW-DF2 does (1.80 μB an atom against 1.67), and can stand apart on it: counted from CH₄ and H₂, it puts a C atom 0.67 eV higher, against at most 0.13 on the pure metals without spin.", "method": "Plane-wave PAW DFT in our DFT code. rev-vdW-DF2 made the structures and vibrations, from starts that learned potentials proposed, and r²SCAN+rVV10, optB88-vdW and RPBE are single points on those structures. optB88-vdW is close kin to rev-vdW-DF2, so their agreement shows little, and RPBE has no dispersion, so it binds large fragments too weakly. A star marks what is adsorbed. Each fragment is alone in its cell on a clean face, where a film that grows is crowded and rough. Energies are electronic, with no zero-point energy unless they say so. The slab is Co64, with its lowest 32 atoms held, in a cell of 0.85 nm² by 22.5 Å, with a dipole correction. Its k-mesh is 2×2 shifted for structures and 3×3 shifted for energies, which are extrapolated from a Gaussian smearing of 0.2 eV. Each energy had a search for lower electronic states. rev-vdW-DF2's also tested for a magnet, and the other methods have spin only where it found one. Wavenumbers are with the slab held still, so by the reduced mass the stretch of a bond to one of its atoms is too low, by up to about half where that atom is much the lighter. Reactants and products are each at their lowest found, and apart, from runs that aren't among those timed here. Free molecules and solids were relaxed in rev-vdW-DF2 too, in cells and meshes of their own, and each method has one cutoff for them and the slab. Atoms count as bonded within 1.22 times the sum of their covalent radii plus 0.1 Å, and hollows of different stacking aren't told apart.", "search": "The learned potential PET-MAD began 18 scans and 40 guesses with the bonds half made, and refined the lowest, which it also tried at 24 other places. Another learned potential climbed from 32 copies of the lowest tops. DFT tried 1 of the lowest paths, and a lower one may exist. Moves between sites and conformers are taken to be faster than the step. One calculator jumped between all these structures, which is the likely cause of any warning on its trajectory's energy.", "known_errors": ["Against 15 barriers of small molecules on Ru, Rh, Ir and NiAl, derived from measurements (three are those of functionals that match molecular beams, one of them RPBE), the mean absolute error was 0.41 eV (46% of the mean size) in rev-vdW-DF2, 0.50 (55%) in r²SCAN+rVV10, 0.35 (39%) in optB88-vdW and 0.16 (18%) in RPBE. On average rev-vdW-DF2 put the 7 from the gas 0.56 eV (77%) too low, the 5 splittings on the surface 0.29 eV (31%) too low and the 3 recombinations 0.28 eV (22%) too high. In rev-vdW-DF2, 29 differences between them of over 0.2 eV (0.87 on average) were 58% off, and 86% had the right sign. So rev-vdW-DF2 missed our pass mark (0.2 eV and 25%, with differences under 50% off and 85% right in sign). RPBE met it. Trends between faces are barely tested. No measured case had a halogen, a precursor or a large ligand, or was on Mo or a silicide.", "A random 162 steps were searched again on PET-MAD alone, about three times as hard and from another seed. In rev-vdW-DF2 its top was over 0.1 eV lower (about 14% of a typical barrier) in 24, and that much higher in 11. Only 10 of the lower ones were converged saddles that lead to the products, and those were at most 0.5 eV lower.", "As a test of the program alone, VASP made r²SCAN+rVV10 single points on the same structures for 1099 steps of smaller fragments without spin. Its barriers differed from our DFT code's by a mean 0.004 eV (0.6% of their mean size), and by at most 0.03."], "outcome": "The top is a saddle that was converged on DFT's forces, with a negative curvature along its mode. DFT relaxations from its two sides gave the structures before and after it. Those could stop at 0.05 eV/Å, so either may be a shelf and no true minimum.", "top_above_the_reactants_eV": {"rev-vdW-DF2": 0.93, "r²SCAN+rVV10": 1.02, "optB88-vdW": 1.03, "RPBE": 1.21, "range": "0.28 eV, 27% of their mean size (0.10 eV without RPBE)"}, "top_above_the_free_molecule_eV": {"rev-vdW-DF2": -0.14, "r²SCAN+rVV10": -0.15, "optB88-vdW": -0.06, "RPBE": 0.83, "range": "0.98 eV, 332% of their mean size (0.09 eV without RPBE)", "signs": "differ, but only by RPBE's"}, "reaction_energy_eV": {"rev-vdW-DF2": 0.05, "r²SCAN+rVV10": 0.06, "optB88-vdW": 0.2, "RPBE": 0.44, "range": "0.39 eV, 208% of their mean size (0.15 eV without RPBE)", "signs": "agree"}, "rates": {"about": "By transition-state theory, at kT/h over the highest in free energy of the top and the two sides, with no tunnelling, diffusion or count of equivalent paths. Where two fragments meet, a constant is per site, and is to be multiplied by both coverages. The adsorbate's atoms vibrate harmonically on a rigid slab, with imaginary modes and those under 50 cm⁻¹ raised to that, which understates the entropy of what is loosely bound.", "°C": [200, 300, 400], "forward": {"rev-vdW-DF2_zero_point_change_to_the_top_eV": -0.18, "rev-vdW-DF2_prefactor_over_the_top_at_300_°C_per_s": "1.3e+12", "log10_rate_constant_per_s": {"rev-vdW-DF2": [4.1, 5.6, 6.6], "r²SCAN+rVV10": [3.1, 4.8, 5.9], "optB88-vdW": [3.0, 4.6, 5.8], "RPBE": [1.1, 3.0, 4.4], "range": [3.0, 2.6, 2.2], "range_without_RPBE": [1.1, 1.0, 0.8]}}, "backward": {"rev-vdW-DF2_zero_point_change_to_the_top_eV": 0.01, "rev-vdW-DF2_prefactor_over_the_top_at_300_°C_per_s": "9.3e+12", "log10_rate_constant_per_s": {"rev-vdW-DF2": [3.5, 5.2, 6.4], "r²SCAN+rVV10": [2.5, 4.4, 5.7], "optB88-vdW": [3.9, 5.5, 6.6], "RPBE": [4.6, 6.1, 7.1], "range": [2.1, 1.7, 1.4], "range_without_RPBE": [1.4, 1.1, 0.9]}}, "from_the_gas": {"about": "Of an ideal gas that is trapped at every collision, and then either leaves or takes this step, on 15 sites a nm².", "collisions_per_site_and_s_at_10_Pa": [14000.0, 13000.0, 12000.0], "log10_chance_per_collision": {"rev-vdW-DF2": [-2.0, -2.3, -2.5], "r²SCAN+rVV10": [-1.9, -2.2, -2.4], "optB88-vdW": [-2.9, -3.1, -3.1], "RPBE": [-12.3, -10.8, -9.8], "range": [10.4, 8.6, 7.4], "range_without_RPBE": [1.0, 0.9, 0.7]}}}, "in_rev-vdW-DF2": {"apart": {"CH3NH2*": "N to 1 Co", "CH2NH2*": "C to 2 Co; N to 1 Co", "H*": "H to 3 Co"}, "along_the_path": {"before": {"eV_against_the_top_on_the_structures_mesh": -0.89, "parting_C1–H4_Å": 1.1, "bonded": "N to 1 Co"}, "top": {"eV_against_the_top_on_the_structures_mesh": 0.0, "parting_C1–H4_Å": 1.52, "bonded": "C to 1 Co; H to 1 Co; N to 1 Co"}, "after": {"eV_against_the_top_on_the_structures_mesh": -0.78, "parting_C1–H4_Å": 2.7, "bonded": "C to 2 Co; H to 3 Co; N to 1 Co"}}, "at_the_top": {"bonds_to_the_slab_Å": {"C1–Co(s)": [2.14], "H4–Co(s)": [1.57], "N5–Co(s)": [2.06]}, "own_bonds_Å": {"C1–H2": 1.1, "C1–H3": 1.1, "C1–N5": 1.47, "N5–H6": 1.02, "N5–H7": 1.02}, "bader_charge_e": -0.11, "bader_charges_e": {"C1": 0.14, "H2": 0.05, "H3": 0.03, "H4": -0.08, "N5": -1.01, "H6": 0.38, "H7": 0.38}, "work_function_eV": {"clean": 5.21, "with_it": 4.04}, "d_band_centre_of_the_bonded_atoms_when_clean_eV": -1.39, "moment_of_the_cell_μB": {"clean": 106.89, "with_it": 105.82}, "largest_move_of_a_slab_atom_Å": 0.11, "wavenumbers_cm-1": "985i 122 135 161 314 386 482 567 696 916 970 1005 1138 1259 1398 1555 1686 2950 3008 3333 3414", "structure_Å": "C1 0.00 0.00 2.17; H2 -0.71 -0.83 2.31; H3 0.74 -0.03 2.98; H4 1.20 0.09 1.23; N5 -0.71 1.29 2.11; H6 -1.63 1.24 2.57; H7 -0.17 2.05 2.52; Co(s) 0.26 -0.49 0.11; Co(s) -1.00 1.67 0.10"}}, "notes": ["No barrier was sought between the gas and its adsorbed state."], "run_times": ["a search for a fragment's poses with the learned potential PET-MAD (71 atoms): 195 s on 16 vCPUs (AMD EPYC).", "a search for a step's saddles with the learned potential PET-MAD (71 atoms): 822 s on 16 vCPUs (Intel Xeon).", "rev-vdW-DF2 search for a saddle and its ends in our DFT code, with the learned potential PET-MAD choosing the steps (71 atoms): 1,688 s on 16 vCPUs (Intel Xeon).", "rev-vdW-DF2 relaxation of a slab in our DFT code (64 atoms): 82 s on 16 vCPUs (Intel Xeon).", "rev-vdW-DF2 single point on a slab in our DFT code, with a search for lower electronic states, 3 runs (64 to 71 atoms): 138 to 294 s each on 16 vCPUs (AMD EPYC, Intel Xeon).", "r²SCAN+rVV10 single point on a slab in our DFT code, with a search for lower electronic states, 2 runs (64 to 71 atoms): 241 to 399 s each on 16 vCPUs (AMD EPYC).", "optB88-vdW single point on a slab in our DFT code, with a search for lower electronic states, 2 runs (64 to 71 atoms): 277 to 362 s each on 16 vCPUs (Intel Xeon).", "RPBE single point on a slab in our DFT code, with a search for lower electronic states, 2 runs (64 to 71 atoms): 124 to 134 s each on 16 vCPUs (AMD EPYC).", "searches for saddles and their ends with a learned potential, and not DFT (71 atoms): 18 s on one shared H100.", "rev-vdW-DF2 force constants of an adsorbate by finite differences in our DFT code, 2 runs (71 atoms): 364 to 844 s each on 16 vCPUs (AMD EPYC)."]}